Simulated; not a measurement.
{"formula": "Ca3Ni3Zn", "space_group": "Cmcm", "property": "Bader charges", "method": {"name": "r²SCAN, with Bader's analysis of the density", "program": "our DFT code", "known_error": "In our tests on over 100 crystals, our DFT code's and VASP's mean charges of an element differed by 0.01 e in the median, and by about 0.3 e at most, in perchlorates, where our DFT code's match a calculation with all the electrons."}, "notes": ["Sites are numbered by element in the order of the structure's list, and are given only where an element's atoms differ by 0.05 e or more.", "A Bader charge is not an oxidation state: in a salt it's usually smaller, and in an alloy it also counts how the atoms share the space.", "Our own script averages the atoms' charges, and gives any maximum of the density on a bond between two like atoms of a non-metal or metalloid to those atoms.", "Electrons between the atoms, as in an electride, count as an atom's unless the density has a maximum there."], "structure": {"cell": {"a": 4.164, "b": 10.297, "c": 12.848}, "sites": [["Ca", "4c", 0, 0.0091, 0.25], ["Ca", "8f", 0, 0.2778, 0.6055], ["Ni", "4c", 0, 0.3261, 0.25], ["Ni", "8f", 0, 0.4334, 0.0856], ["Zn", "4a", 0, 0, 0]], "relaxed_in": "r²SCAN", "starting_structure": "a calculated one from the Alexandria database"}, "values": {"mean_charges_e": {"Ca": 1.26, "Ni": -1.11, "Zn": -0.45}, "charges_of_unlike_sites_e": {"Ni1": -1.38, "Ni2": -0.98}, "mean_basin_volumes_Å3": {"Ca": 15.0, "Ni": 23.8, "Zn": 21.5}}, "ground_state": {"method": "r²SCAN", "program": "our DFT code", "energy_above_hull_meV_per_atom": 5, "magnetic_order": "none"}, "run_times": {"this_property": ["Our DFT code, r²SCAN single point with Bader charges (14 atoms, 324 k-points): 12 s on 16 vCPUs (AMD EPYC)."]}}